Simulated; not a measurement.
{"formula": "WRhPt4", "space_group": "Pmmm", "property": "relaxed structure and formation energy", "method": {"name": "r²SCAN", "program": "our DFT code", "known_error": "On alloys and other crystals with few anions or none in our tests, it missed measured formation enthalpies by 0.05 eV per atom and volumes by 1.5% on average. Its competing phases and elements may have used any of our builds. Put on one zero, their energies agreed within 0.13 meV per atom in nine of ten, but about one magnetic run in fifty ended in another state."}, "notes": ["A learned potential took the relaxation's first steps, and DFT finished it. No distortion of lower symmetry was looked for, except any that an order of spins or orbitals brings, so the crystal may be unstable against one.", "The values with spin–orbit coupling rest on a further run, with no atom moved and the spins started along c. All the others leave it out. In our tests on six compounds, our DFT code and VASP differed by 0.01 eV per atom on average in the coupling's effect on the formation energy.", "The hull is built from a list of measured and predicted phases of these elements, in the same method. Most of those were relaxed by a learned potential and then loosely by DFT, which in a few left the potential's cell as it was.", "In our tests the cohesive energies of 22 transition metals missed by 0.4 eV per atom on average, and a compound carries its elements' errors in proportion.", "The states at the Fermi level are averaged over about 0.1 eV.", "A label such as Pt1 counts that element's sites, in the structure's order.", "The formation energy is relative to bcc W, fcc Rh and fcc Pt.", "Our list of phases has no other structure of this formula, so none was compared.", "A non-collinear magnetic order, of which none was calculated, may be lower.", "The magnetic orders were compared without spin–orbit coupling, which is strong on Rh, and can change which is lowest.", "r²SCAN can give a metal moments that are too large, or that the real one lacks, and can choose the wrong order."], "caution": "Some of these results are doubtful; see the notes after them.", "structure": {"cell": {"a": 2.765, "b": 3.952, "c": 8.256}, "sites": [["W", "1a", 0, 0, 0], ["Rh", "1h", 0.5, 0.5, 0.5], ["Pt", "2q", 0, 0, 0.3323], ["Pt", "2t", 0.5, 0.5, 0.1624]], "relaxed_in": "r²SCAN", "before_relaxation": {"source": "a calculated one from the Alexandria database", "space_group": "Pmmm", "cell": {"a": 2.786, "b": 3.975, "c": 8.33}, "sites": [["W", "1a", 0, 0, 0], ["Rh", "1h", 0.5, 0.5, 0.5], ["Pt", "2q", 0, 0, 0.3322], ["Pt", "2t", 0.5, 0.5, 0.1623]]}}, "values": {"formation_energy_eV_per_atom": -0.202, "energy_above_hull_meV_per_atom": 63, "cohesive_energy_eV_per_atom": 6.22, "band_gap_eV": 0.0, "states_at_fermi_level_per_eV_per_atom": 0.69, "unenhanced_sommerfeld_coefficient_mJ_per_K2_per_mol_of_atoms": 1.62, "density_g_per_cm3": 19.64, "volume_Å3_per_atom": 15.04, "magnetic_order": "ferromagnetic", "kind_of_order_is_decided_in_this_method": false, "net_moment_μB_per_formula_unit": 1.36, "formation_energy_with_spin_orbit_eV_per_atom": -0.184, "band_gap_with_spin_orbit_eV": 0.0, "states_at_fermi_level_with_spin_orbit_per_eV_per_atom": 0.77, "dimensions_of_bonding": 3, "is_polar": false, "nearest_neighbours_Å": {"Pt–Pt": 2.68, "W–Pt": 2.74, "Rh–Rh": 2.77}, "neighbours": {"W": "10 Pt (2 at 2.74 and 8 at 2.76 Å) and 2 W at 2.77 Å [cuboctahedron]", "Rh": "2 Rh at 2.77 Å and 10 Pt (8 at 2.78 and 2 at 2.79 Å) [cuboctahedron]", "Pt1": "1 W at 2.74 Å, 7 Pt (3 at 2.77 and 4 at 2.79 Å) and 4 Rh at 2.78 Å [cuboctahedron]", "Pt2": "7 Pt (1 at 2.68, 2 at 2.77 and 4 at 2.79 Å), 4 W at 2.76 Å and 1 Rh at 2.79 Å [cuboctahedron]"}, "lowest_mixture_of_other_formulas": [{"formula": "WRh2Pt6", "space_group": "P4_2/mnm", "share_of_atoms": 0.75, "formation_energy_eV_per_atom": -0.237, "structure_is_by_analogy": true}, {"formula": "WPt2", "space_group": "Immm", "share_of_atoms": 0.25, "formation_energy_eV_per_atom": -0.348, "structure_is_from": "the Materials Project"}], "energy_above_that_mixture_meV_per_atom": 63}, "notes_on_the_results": {"notes": ["The magnetic order is undecided, since the lowest states are too close to rank with confidence."]}, "run_times": {"relaxation_and_ground_state": ["The learned potential PET-MAD, first guess at the structure, which DFT may not use (6 atoms): 16 s on 4 vCPUs (AMD EPYC).", "Our DFT code, r²SCAN single point, 5 runs (6 atoms): from 11 s (96 k-points, spin-polarised) to 37 s (936 k-points, spin-polarised) on 4 vCPUs (AMD EPYC), summing to 1.7 min.", "Our DFT code, r²SCAN single point, 6 runs (spin-polarised): from 9 s (12 atoms, 256 k-points, light settings) to 30 s (24 atoms, 120 k-points, light settings) on 16 vCPUs (AMD EPYC), summing to 2.0 min.", "Our DFT code, r²SCAN relaxation, 2 runs (spin-polarised): 10 s (6 atoms, 420 k-points, 5 steps) and 36 s (12 atoms, 468 k-points, 4 steps) on 16 vCPUs (AMD EPYC).", "Our DFT code, r²SCAN single point, 5 runs (spin-polarised, light settings): from 19 s (12 atoms, 256 k-points) to 47 s (24 atoms, 128 k-points) on 16 vCPUs (AMD EPYC), summing to 2.4 min.", "Our DFT code, r²SCAN single point with band energies (6 atoms, 936 k-points, bands at 408 k-points, spin-polarised): 20 s on 16 vCPUs (AMD EPYC).", "Our DFT code, r²SCAN single point with density of states (6 atoms, 216 k-points, 1,728-point k-mesh for the density of states, spin-polarised): 12 s on 16 vCPUs (AMD EPYC).", "Our DFT code, r²SCAN+SOC single point with density of states (6 atoms, 216 k-points, 1,728-point k-mesh for the density of states): 31 s on 16 vCPUs (AMD EPYC).", "Together these used 1.8 vCPU-hours."]}}